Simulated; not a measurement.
{"formula": "Ti2Pd9Bi", "space_group": "P4/mmm", "property": "orbital make-up of the electronic states", "method": {"name": "r²SCAN, with Löwdin's projections of the states", "program": "our DFT code", "known_error": "In our tests on 61 crystals, our DFT code and VASP agreed within 0.05 eV on a centre and 1 point on a share nine times in ten, but another choice of orbitals often changes a share by 10 to 60% of itself, and typically moves a centre by 0.1 eV, or by 0.3 for an early metal's d and 0.7 for a metal's p."}, "notes": ["Our DFT code projects the states on free atoms' orbitals, made orthogonal by Löwdin's method, and our own script averages over energy, so counts and shares are approximate.", "A shell's centre is the mean energy of the middle 80% of its filled states, over all its element's atoms, and its marks are the means around their 10% and 90% points. Its count includes its share of the bonds, so a formally empty shell has one too.", "Energies are from the Fermi level, and states are counted down to −12 eV, or −17 for Ti 3d, Bi 6s and Bi 6p. A shell may have gaps between its marks, so its centre is a mean and needn't be a level. Weight in a distant band can pull a mark far out, and the centre too.", "Densities of states are of both spins, and are converged to about 5%, except beside narrow peaks and in dips. Those at the Fermi level are averaged over about 0.1 eV, so beside a steep edge they take in its tail.", "The rest of the states lies in shells that aren't named, such as most elements' outer s, or in no orbital, as between the atoms. Most metals' empty p shells aren't projected on, so their neighbours' counts and shares take in part of that weight.", "These states are calculated without spin–orbit coupling, which would split Bi 6p."], "structure": {"cell": {"a": 3.957, "c": 11.952}, "sites": [["Ti", "2g", 0, 0, 0.3391], ["Pd", "1c", 0.5, 0.5, 0], ["Pd", "2e", 0, 0.5, 0.5], ["Pd", "2h", 0.5, 0.5, 0.3405], ["Pd", "4i", 0, 0.5, 0.1838], ["Bi", "1a", 0, 0, 0]], "relaxed_in": "r²SCAN", "starting_structure": "a calculated one from the Alexandria database"}, "values": {"filled_shells": {"Ti 3d": {"electrons_per_atom": 2.6, "centre_eV": -2.86, "lower_mark_eV": -5.2, "upper_mark_eV": -0.7}, "Pd 4d": {"electrons_per_atom": 9.3, "centre_eV": -3.32, "lower_mark_eV": -5.1, "upper_mark_eV": -1.4}, "Bi 6s": {"electrons_per_atom": 1.7, "centre_eV": -11.52, "lower_mark_eV": -12.9, "upper_mark_eV": -3.0}, "Bi 6p": {"electrons_per_atom": 3.1, "centre_eV": -4.47, "lower_mark_eV": -6.4, "upper_mark_eV": -0.7}}, "states_at_the_fermi_level_per_eV_per_atom": 0.42, "mean_states_per_eV_per_atom_in_ranges_from_the_fermi_level": {"−1.5 to 0 eV": 0.65, "−0.3 to 0 eV": 0.24, "0 to 0.3 eV": 0.55, "0 to 1.5 eV": 1.03}, "shares_at_the_fermi_level_percent": {"Pd 4d": 37, "Ti 3d": 29, "Bi 6p": 21, "the rest": 12}, "states_at_the_fermi_level_per_eV_per_atom_of_its_element": {"Ti 3d": 0.74, "Pd 4d": 0.21, "Bi 6s": 0.019, "Bi 6p": 1.06}}, "ground_state": {"method": "r²SCAN", "program": "our DFT code", "energy_above_hull_meV_per_atom": 13, "magnetic_order": "none"}, "notes_on_the_results": {"notes": ["Within 1.5 eV of the Fermi level the density of states, per eV and atom and averaged over about 0.1 eV, is highest (2.10) at +0.85 eV. It stays above half of that from +0.63 to +1.18 eV. Within 1.5 eV of the Fermi level it is lowest (0.16) at −0.25 eV."]}, "run_times": {"this_property": ["Our DFT code, r²SCAN single point with density of states (12 atoms, 243 k-points, 1,734-point k-mesh for the density of states): 24 s on 16 vCPUs (AMD EPYC)."]}}